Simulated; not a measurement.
{"formula": "HgCd3Se4", "space_group": "P-43m", "property": "doping limits", "method": {"name": "r²SCAN+rVV10 supercells of the charged native defects, at one k-point, corrected for their size, and set against HSE06's band edges", "program": "VASP 6.6.1, with our DFT code for the band edges and the permittivity, and pydefect 0.10.1 for the correction", "known_error": "Where two crystals' limits differed by 0.75 eV or more, the one with the lower value had reached the higher measured carrier density in 26 of 26 p-type pairs, mostly against three oxides, and 36 of 47 n-type ones, and in wide gaps the limits can be too hopeful by 0.7 eV or more."}, "notes": ["The limits are from vacancies of Hg, Cd and Se; interstitial Hg, Cd and Se; the antisites Se on Hg, Se on Cd, Hg on Se and Cd on Se. Net charges are in brackets, with any spin. With its electrons paired, each is taken at its usual charges, or, if it has none, at growing charges of both signs, up to one that is too great for it, and beyond 4 only as far as its ions' full charges lead. Unpaired electrons are tried where one of those states has a level for them. A listed state needn't be the defect's stable one anywhere in the gap, and at a high charge may include carriers that the host traps beside it. The supercell has 48 atoms, and its images lie 10.6 Å apart. There, at one mean-value k-point, away from Γ, VASP relaxed 49 defect structures with PBEsol, and then, with r²SCAN+rVV10, each defect's best at each charge that it held. A relaxation stops, often at its first step in the second functional, once it is predicted to gain under 4 meV more in the first or 8 meV in the second, and that gain is counted. One that runs out of steps may have up to 50 meV left. The size correction (after Kumagai and Oba) uses a static permittivity of 13.1.", "A limit is the Fermi level at which the first of these native defects costs nothing, and says nothing of whether a dopant dissolves or is shallow.", "The remaining notes are on the crystal's structure and ground state.", "Without spin–orbit coupling, a narrow gap in r²SCAN+rVV10 of a compound of Sb, Te, Hg or Tl can be too wide as well as too narrow.", "With spin–orbit coupling a gap in r²SCAN+rVV10 is usually too narrow, so it needn't be nearer the real one than the gap without."], "caution": "Some of these results are doubtful; see the notes after them.", "structure": {"cell": {"a": 6.112}, "sites": [["Hg", "1a", 0, 0, 0], ["Cd", "3c", 0, 0.5, 0.5], ["Se", "4e", 0.2516, 0.2516, 0.2516]], "relaxed_in": "r²SCAN+rVV10", "starting_structure": "a calculated one from the Alexandria database"}, "values": {"host_band_gap_eV": 1.07, "p_type_limit_above_valence_band_eV": -0.1, "n_type_limit_below_conduction_band_eV": -0.62, "growth_for_these_limits": "the best for each doping"}, "ground_state": {"method": "r²SCAN+rVV10", "program": "our DFT code", "energy_above_hull_meV_per_atom": 9, "magnetic_order": "none"}, "notes_on_the_results": {"notes": ["Aligned by the mean electrostatic potential, HSE06's valence-band top lies 0.26 eV below r²SCAN+rVV10's, and its conduction-band bottom 0.26 eV above r²SCAN+rVV10's, whose gap is 0.55 eV with the supercell's settings. These values leave out spin–orbit coupling, which narrows the ground state's gap by 0.11 eV. The chemical potentials are bounded by the crystal's competing phases, calculated in our DFT code with r²SCAN+rVV10 at 0 K. Any lower form of its own formula is ignored. These energies put the crystal 9 meV per atom above its competing phases of other formulas, which is within the functional's error, so it is taken as level with them, which narrows the chemical potentials' range or fixes them.", "p-type limit: −0.10 eV, counted from the valence-band top into the gap, and so inside the band. Only with the Fermi level there would interstitial Cd (2+) cost nothing. By HSE06's edges that is too near the edge to tell whether p-type doping is hindered. This is with chemical potentials, counted from the elements at 0 K, of −0.51 eV for Hg, −1.45 eV for Cd and 0.00 eV for Se, in equilibrium with elemental Se, solid CdSe from the Materials Project and solid HgSe from the Materials Project.", "In that growth, with the Fermi level at the valence-band top, the formation energies, in the order in which the donors would pin it, are 0.20 eV for interstitial Cd (2+), 0.28 eV for interstitial Hg (2+), 0.87 eV for Se on Cd (2+), 0.92 eV for the Se vacancy (2+), 0.96 eV for Se on Hg (2+), 1.06 eV for Hg on Se (2+), 2.33 eV for Cd on Se (4+), 2.57 eV for Cd on Se (3+, spin 1/2), 1.10 eV for Se on Cd (+, spin 1/2), 1.11 eV for Se on Hg (+, spin 1/2), 2.54 eV for Cd on Se (2+), 1.41 eV for interstitial Hg (+, spin 1/2), 2.21 eV for the Se vacancy (+, spin 1/2), 2.38 eV for Hg on Se (+, spin 1/2) and 3.71 eV for Cd on Se (+, spin 1/2). Where a defect costs more at a greater charge, by these energies it never takes that charge with the Fermi level in the gap. Interstitial Cd (2+) has 4 Se at 2.68 Å and 6 Cd at 3.19 Å.", "n-type limit: −0.62 eV, counted from the conduction-band bottom into the gap, and so inside the band. Only with the Fermi level there would the Cd vacancy (2−) cost nothing. This is with chemical potentials, counted from the elements at 0 K, of 0.00 eV for Hg, −0.95 eV for Cd and −0.51 eV for Se, in equilibrium with elemental Hg, solid CdSe from the Materials Project and solid HgSe from the Materials Project.", "In that growth, with the Fermi level at the conduction-band bottom, the formation energies, in the order in which the acceptors would pin it, are 1.23 eV for the Cd vacancy (2−), 1.33 eV for the Hg vacancy (2−), 2.89 eV for the Se vacancy (2−), 6.94 eV for Hg on Se (4−), 3.81 eV for Hg on Se (2−), 5.76 eV for Hg on Se (3−, spin 1/2), 4.08 eV for interstitial Se (2−), 8.46 eV for Cd on Se (4−), 6.47 eV for Cd on Se (3−, spin 1/2), 2.16 eV for the Cd vacancy (−, spin 1/2), 2.25 eV for the Hg vacancy (−, spin 1/2), 2.44 eV for the Se vacancy (−, spin 1/2), 5.06 eV for Cd on Se (2−), 3.11 eV for Hg on Se (−, spin 1/2), 3.28 eV for interstitial Se (−, spin 1/2) and 4.20 eV for Cd on Se (−, spin 1/2). Where a defect costs more at a greater charge, by these energies it never takes that charge with the Fermi level in the gap. Around the Cd vacancy (2−), its 4 nearest Se (at first 2.64 Å away) move about 0.3 Å inwards.", "Se on Hg (4+), Se on Hg (3+), Se on Cd (4+), Se on Cd (3+), Hg on Se (4+) and Hg on Se (3+) are left out, since each doesn't hold that charge here, and takes electrons from the valence band or from distant atoms. Whether a defect holds a charge was tested only in PBEsol or r²SCAN, so a state that is left out might be held with the Fermi level between r²SCAN's band edge and HSE06's. The p-type limit lies beyond r²SCAN's own band edge, so such a state could pin the Fermi level sooner. A hole or an electron in a wide orbital that is made of a band's own states is taken to move with that band's edge from r²SCAN to HSE06. The formation energies above include that change, which is 0.26 eV for the Hg vacancy (−, spin 1/2), 0.26 eV for the Cd vacancy (−, spin 1/2), 0.26 eV for Hg on Se (3−, spin 1/2) and 0.52 eV for Cd on Se (4−)."]}, "run_times": {"this_property": ["Our DFT code, r²SCAN single point, 2 runs (8 atoms): 7 s (54 k-points) and 10 s (256 k-points) on 4 vCPUs (AMD EPYC).", "Our DFT code, r²SCAN single point with band energies, 2 runs (8 atoms, 5×5×5 k-mesh): 6 s (bands at 2 k-points) and 14 s (bands at 36 k-points) on 4 vCPUs (AMD EPYC).", "Our DFT code, HSE06 single point (8 atoms, 5×5×5 k-mesh): 26 s on 16 vCPUs (AMD EPYC).", "Our DFT code, r²SCAN single point with band energies (8 atoms, 5×5×5 k-mesh, bands at 4 k-points): 6 s on 4 vCPUs (Intel Xeon 6975P-C).", "Our DFT code, r²SCAN DFPT Γ-point phonons, permittivity and Born charges with their ground state (8 atoms, 256 k-points, further k-points of its own for the field's response): 2.3 min on 4 vCPUs (AMD EPYC 9R45).", "pydefect, finite-size charge corrections, 80 runs: 2 to 5 s each on 4 vCPUs, summing to 4.0 min.", "Its runs, timed or not, include those on the perfect crystal, and any on an element, but not those behind its hull of competing phases."]}}